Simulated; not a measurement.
{"material": "KSbO₃/KNbO₃ on SrTiO₃(001)", "family": "junctions of perovskite oxides", "design": {"substrate": "SrTiO3", "face": "001", "first": "KSbO3", "second": "KNbO3"}, "junction": "KSbO₃/KNbO₃ on SrTiO₃(001)", "structure": "perovskite", "substrate": "SrTiO₃", "face": "(001)", "method": {"program": "dft", "version": "0.2.0 for most permittivities and relaxations of superlattices", "settings": "PAW at 520 eV. Each layer is relaxed in r²SCAN as a strained bulk crystal. Its band edges are those of a dielectric-dependent hybrid, which is PBE0 with its share of exact exchange set once to the inverse of the layer's electronic permittivity in r²SCAN. r²SCAN adds the shifts from a finer k-mesh and from spin–orbit coupling. The potentials at the atoms of an r²SCAN superlattice line up the two layers, whose middles are held while the interfaces relax, and the barriers are the mean of its two interfaces'."}, "check_against_measurements": {"summary": "The barrier for holes was compared with five measured junctions (Schafranek et al., 2011; Treske et al., 2015; Baniecki et al., 2017; Kim et al., 2019; Hoffmann et al., 2026), which are too few for a verdict. Two of the five are photoemission values that their authors think 0.3 and 0.4 eV too small, and two more junctions were left out since laboratories disagree. Its mean error was 0.58 eV in a value, more than the measured values' mean size of 0.34 eV, and 0.43 eV in a change between two junctions, which beats predicting no change (0.73 eV) only through one of the five. Two barriers calculated as 1.1 eV were measured as 0.16 and 0.30 eV, and one calculated as −0.54 eV as 0.15 eV. HSE06, which hadn't been chosen beforehand, did better on the same five, with 0.37 eV in a value and 0.16 eV in a change. The barrier for electrons did worse than predicting no change, with a mean error of 1.2 eV on six junctions, whose values were derived from valence offsets and gaps, or from tunnelling fits that their authors call underestimates (Kim et al., 2017 and 2019; Cho et al., 2021). Alloys and the gaps are unchecked.", "properties": {"barrier for holes": {"bar": "missed, with too few cases, an error in a change of 0.43 eV, against a bar of 0.35 and 0.73 for predicting no change, and an error in a value of 0.58 eV, against a bar of 0.17", "least_change_taken_as_resolved": "0.75 eV"}}, "failed": {"barrier for electrons": "an error in a change of 0.83 eV, against a bar of 0.13 and 0.27 for predicting no change"}}, "warnings": "An alloy is one small ordered cell, the interfaces are undoped, and the atoms don't vibrate. Whether a layer could be grown, or would relax its strain, separate or take another structure, is untested. Each bulk layer keeps a centre of inversion, so a ferroelectric is calculated unpolarised. The superlattice's free planes can polarise. In five junctions with a titanate, barring their moves in the plane changed the r²SCAN line-up by up to 0.05 eV. Relaxed in the DFT code's r²SCAN, eleven alloys' lattice constants lay from 0.1% below to 0.8% above the interpolated ones, so an alloy's strains can be out by that much. Two B cations in equal amounts are in rock-salt order, whose gap may be far from a random alloy's. The layers share an AO plane at one interface and a BO₂ plane at the other, and the barriers are the mean of the two. Those planes leave no charge even where the cations' valences differ, so any electron gas is left out.", "definitions": "The barrier for electrons is the second layer's conduction edge less the first's, and that for holes is the first's valence edge less the second's. Of the four methods, the last is the result, and the only one that the check against measurements speaks of. The substrate only sets the lattice in the plane. Strain is positive under tension, against a lattice that in an alloy is interpolated linearly between calculated ones.", "barriers_from_the_first_layer_into_the_second_eV": {"r²SCAN": {"electrons": 1.712, "holes": -0.002}, "HSE06": {"electrons": 2.021, "holes": -0.174}, "dielectric-dependent hybrid": {"electrons": 1.961, "holes": -0.37}, "that hybrid with spin–orbit coupling": {"electrons": 1.918, "holes": -0.371}}, "calculated_alignment": "staggered (type II)", "layers": [{"material": "KSbO₃", "is_an_ordered_model_of_an_alloy": false, "strains_along_the_cell_vectors_in_the_plane_percent": [-1.46, -1.46], "principal_strains_in_the_plane_percent": [-1.46, -1.46], "strain_along_the_growth_percent": 0.57, "mean_bonds_A": {"Sb–O": 1.968}, "mean_B_O_B_angles_degrees": {"in the plane": 174.0, "across the plane": 179.7}, "electronic_permittivity_r2scan": 4.64, "share_of_exact_exchange": 0.216, "orbitals_of_the_edges_r2scan": {"valence": {"O 2p": 1.0}, "conduction": {"O 2s": 0.139, "O 2p": 0.501, "Sb 5s": 0.352, "K 4s": 0.006}}, "gap_eV": {"r²SCAN": 0.292, "HSE06": 1.047, "dielectric-dependent hybrid": 1.437, "that hybrid with spin–orbit coupling": 1.436}, "structure_before_relaxing_A": {"symbols": ["O", "O", "O", "O", "O", "O", "O", "O", "O", "O", "O", "O", "Sb", "Sb", "Sb", "Sb", "K", "K", "K", "K"], "cell": [[5.524, 0.0, 0.0], [0.0, 5.524, 0.0], [0.0, 0.0, 7.999412]], "positions": [[1.2429, 1.5191, -0.199962], [4.0049, 1.2429, 0.199962], [1.5191, 4.2811, -0.199962], [4.2811, 4.0049, 0.199962], [0.276232, 0.0, 1.999853], [2.485768, 2.762, 1.999853], [1.5191, 1.2429, 4.199668], [4.2811, 1.5191, 3.799744], [1.2429, 4.0049, 4.199668], [4.0049, 4.2811, 3.799744], [-0.276232, 0.0, 5.999559], [3.038232, 2.762, 5.999559], [0.0, 0.0, 0.0], [2.762, 2.762, 0.0], [0.0, 0.0, 3.999706], [2.762, 2.762, 3.999706], [2.762, 0.0, 1.999853], [0.0, 2.762, 1.999853], [2.762, 0.0, 5.999559], [0.0, 2.762, 5.999559]]}, "structure_after_relaxing_A": {"symbols": ["O", "O", "O", "O", "O", "O", "O", "O", "O", "O", "O", "O", "Sb", "Sb", "Sb", "Sb", "K", "K", "K", "K"], "cell": [[5.524, 0.0, 0.0], [0.0, 5.524, 0.0], [0.0, -0.00082, 7.974141]], "positions": [[1.308418, 1.452748, 7.970635], [4.070418, 1.308431, 0.003506], [1.453582, 4.214748, 7.970635], [4.215582, 4.070431, 0.003506], [0.004821, -0.000205, 1.993535], [2.757179, 2.761795, 1.993535], [1.453582, 1.308021, 3.990576], [4.215582, 1.453158, 3.983565], [1.308418, 4.070021, 3.990576], [4.070418, 4.215158, 3.983565], [5.519179, -0.000615, 5.980606], [2.766821, 2.761385, 5.980606], [0.0, 0.0, -0.0], [2.762, 2.762, -0.0], [0.0, -0.00041, 3.987071], [2.762, 2.76159, 3.987071], [2.76215, -0.000205, 1.993535], [-0.00015, 2.761795, 1.993535], [2.76185, -0.000615, 5.980606], [0.00015, 2.761385, 5.980606]]}}, {"material": "KNbO₃", "is_an_ordered_model_of_an_alloy": false, "strains_along_the_cell_vectors_in_the_plane_percent": [-2.26, -2.26], "principal_strains_in_the_plane_percent": [-2.26, -2.26], "strain_along_the_growth_percent": 0.91, "mean_bonds_A": {"Nb–O": 1.974}, "mean_B_O_B_angles_degrees": {"in the plane": 179.7, "across the plane": 179.9}, "electronic_permittivity_r2scan": 5.63, "share_of_exact_exchange": 0.178, "orbitals_of_the_edges_r2scan": {"valence": {"O 2p": 0.999}, "conduction": {"Nb 4d": 1.0}}, "gap_eV": {"r²SCAN": 2.002, "HSE06": 2.894, "dielectric-dependent hybrid": 3.028, "that hybrid with spin–orbit coupling": 2.983}, "structure_before_relaxing_A": {"symbols": ["O", "O", "O", "O", "O", "O", "O", "O", "O", "O", "O", "O", "Nb", "Nb", "Nb", "Nb", "K", "K", "K", "K"], "cell": [[5.524, 0.0, 0.0], [0.0, 5.524, 0.0], [0.0, 0.0, 8.102603]], "positions": [[1.2429, 1.5191, -0.202594], [4.0049, 1.2429, 0.202594], [1.5191, 4.2811, -0.202594], [4.2811, 4.0049, 0.202594], [0.276161, 0.0, 2.025651], [2.485839, 2.762, 2.025651], [1.2429, 1.5191, 4.253895], [4.0049, 1.2429, 3.848708], [1.5191, 4.2811, 4.253895], [4.2811, 4.0049, 3.848708], [-0.276161, 0.0, 6.076952], [3.038161, 2.762, 6.076952], [0.0, 0.0, 0.0], [2.762, 2.762, 0.0], [0.0, 0.0, 4.051302], [2.762, 2.762, 4.051302], [2.762, 0.0, 2.025651], [0.0, 2.762, 2.025651], [2.762, 0.0, 6.076952], [0.0, 2.762, 6.076952]]}, "structure_after_relaxing_A": {"symbols": ["O", "O", "O", "O", "O", "O", "O", "O", "O", "O", "O", "O", "Nb", "Nb", "Nb", "Nb", "K", "K", "K", "K"], "cell": [[5.524, 0.0, 0.0], [0.0, 5.524, 0.0], [0.0, 0.0, 8.064634]], "positions": [[1.378053, 1.383935, 8.0637], [4.140053, 1.378065, 0.000934], [1.383947, 4.145935, 8.0637], [4.145947, 4.140065, 0.000934], [0.001094, 0.00026, 2.016159], [2.760906, 2.76226, 2.016159], [1.378053, 1.383935, 4.033251], [4.140053, 1.378065, 4.031383], [1.383947, 4.145935, 4.033251], [4.145947, 4.140065, 4.031383], [5.522906, -0.00026, 6.048476], [2.763094, 2.76174, 6.048476], [0.0, -0.0, 0.0], [2.762, 2.762, 0.0], [0.0, -0.0, 4.032317], [2.762, 2.762, 4.032317], [2.762119, 2.6e-05, 2.016159], [-0.000119, 2.762026, 2.016159], [2.761881, -2.6e-05, 6.048476], [0.000119, 2.761974, 6.048476]]}}], "superlattice": {"thicknesses_A": {"KNbO₃": 22.2, "KSbO₃": 25.9}, "atoms_held": [1, 3, 6, 8, 11, 14, 17, 20, 23, 26, 29, 31, 34, 36, 39, 42, 45, 48, 51, 53, 56, 59, 63, 66, 70, 73, 76, 79, 82, 85, 89, 92, 95, 98, 102, 105, 108, 111, 115, 118], "structure_before_relaxing_A": {"symbols": ["O", "O", "O", "O", "O", "O", "O", "O", "O", "O", "O", "O", "O", "O", "O", "O", "O", "O", "O", "O", "O", "O", "O", "O", "O", "O", "O", "O", "O", "O", "O", "O", "O", "Nb", "Nb", "Nb", "Nb", "Nb", "Nb", "Nb", "Nb", "Nb", "Nb", "Nb", "K", "K", "K", "K", "K", "K", "K", "K", "K", "K", "K", "O", "O", "O", "O", "O", "O", "O", "O", "O", "O", "O", "O", "O", "O", "O", "O", "O", "O", "O", "O", "O", "O", "O", "O", "O", "O", "O", "O", "O", "O", "O", "O", "O", "O", "O", "O", "O", "O", "O", "Sb", "Sb", "Sb", "Sb", "Sb", "Sb", "Sb", "Sb", "Sb", "Sb", "Sb", "Sb", "Sb", "K", "K", "K", "K", "K", "K", "K", "K", "K", "K", "K", "K", "K"], "cell": [[5.524, 0.0, 0.0], [0.0, 5.524, 0.0], [0.0, -0.002665, 48.093702]], "positions": [[1.378053, 1.38127, 48.092768], [1.378053, 1.383935, 8.0637], [1.378053, 1.383935, 16.128334], [4.140053, 1.378065, 8.065568], [4.140053, 1.378065, 16.130202], [1.383947, 4.14327, 48.092768], [1.383947, 4.145935, 8.0637], [1.383947, 4.145935, 16.128334], [4.145947, 4.140065, 8.065568], [4.145947, 4.140065, 16.130202], [0.001094, 0.00026, 2.016159], [0.001094, 0.00026, 10.080793], [0.001094, 0.00026, 18.145427], [2.760906, 2.76226, 2.016159], [2.760906, 2.76226, 10.080793], [2.760906, 2.76226, 18.145427], [1.378053, 1.383935, 4.033251], [1.378053, 1.383935, 12.097885], [1.378053, 1.383935, 20.162519], [4.140053, 1.378065, 4.031383], [4.140053, 1.378065, 12.096017], [4.140053, 1.378065, 20.160651], [1.383947, 4.145935, 4.033251], [1.383947, 4.145935, 12.097885], [1.383947, 4.145935, 20.162519], [4.145947, 4.140065, 4.031383], [4.145947, 4.140065, 12.096017], [4.145947, 4.140065, 20.160651], [5.522906, -0.00026, 6.048476], [5.522906, -0.00026, 14.11311], [2.763094, 2.76174, 6.048476], [2.763094, 2.76174, 14.11311], [2.763094, 2.76174, 22.177744], [0.0, 0.0, -0.0], [0.0, 0.0, 8.064634], [0.0, 0.0, 16.129268], [2.762, 2.762, 8.064634], [2.762, 2.762, 16.129268], [0.0, 0.0, 4.032317], [0.0, 0.0, 12.096951], [0.0, 0.0, 20.161585], [2.762, 2.762, 4.032317], [2.762, 2.762, 12.096951], [2.762, 2.762, 20.161585], [2.762119, 2.6e-05, 2.016159], [2.762119, 2.6e-05, 10.080793], [2.762119, 2.6e-05, 18.145427], [5.523881, 2.762026, 2.016159], [5.523881, 2.762026, 10.080793], [5.523881, 2.762026, 18.145427], [2.761881, -2.6e-05, 6.048476], [2.761881, -2.6e-05, 14.11311], [0.000119, 2.761974, 6.048476], [0.000119, 2.761974, 14.11311], [0.000119, 2.761974, 22.177744], [1.308418, 1.453363, 24.167773], [1.308418, 1.452543, 32.141914], [1.308418, 1.451723, 40.116055], [4.070418, 1.308226, 24.174785], [4.070418, 1.307406, 32.148926], [4.070418, 1.306586, 40.123067], [4.070418, 1.308431, 0.003506], [1.453582, 4.215363, 24.167773], [1.453582, 4.214543, 32.141914], [1.453582, 4.213723, 40.116055], [4.215582, 4.070226, 24.174785], [4.215582, 4.069406, 32.148926], [4.215582, 4.068586, 40.123067], [4.215582, 4.070431, 0.003506], [0.004821, -0.00041, 26.164814], [0.004821, -0.00123, 34.138955], [0.004821, -0.00205, 42.113096], [2.757179, 2.76159, 26.164814], [2.757179, 2.76077, 34.138955], [2.757179, 2.75995, 42.113096], [1.453582, 1.307816, 28.161855], [1.453582, 1.306996, 36.135996], [1.453582, 1.306176, 44.110137], [4.215582, 1.452953, 28.154844], [4.215582, 1.452133, 36.128985], [4.215582, 1.451313, 44.103126], [1.308418, 4.069816, 28.161855], [1.308418, 4.068996, 36.135996], [1.308418, 4.068176, 44.110137], [4.070418, 4.214953, 28.154844], [4.070418, 4.214133, 36.128985], [4.070418, 4.213313, 44.103126], [5.519179, 0.0, 22.177744], [5.519179, -0.00082, 30.151885], [5.519179, -0.00164, 38.126026], [5.519179, -0.00246, 46.100167], [2.766821, 2.76118, 30.151885], [2.766821, 2.76036, 38.126026], [2.766821, 2.75954, 46.100167], [0.0, -0.000205, 24.171279], [0.0, -0.001025, 32.14542], [0.0, -0.001845, 40.119561], [2.762, 2.761795, 24.171279], [2.762, 2.760975, 32.14542], [2.762, 2.760155, 40.119561], [2.762, 2.762, -0.0], [0.0, -0.000615, 28.15835], [0.0, -0.001435, 36.132491], [0.0, -0.002255, 44.106632], [2.762, 2.761385, 28.15835], [2.762, 2.760565, 36.132491], [2.762, 2.759745, 44.106632], [2.76215, -0.00041, 26.164814], [2.76215, -0.00123, 34.138955], [2.76215, -0.00205, 42.113096], [5.52385, 2.76159, 26.164814], [5.52385, 2.76077, 34.138955], [5.52385, 2.75995, 42.113096], [2.76185, 0.0, 22.177744], [2.76185, -0.00082, 30.151885], [2.76185, -0.00164, 38.126026], [2.76185, -0.00246, 46.100167], [0.00015, 2.76118, 30.151885], [0.00015, 2.76036, 38.126026], [0.00015, 2.75954, 46.100167]]}, "structure_after_relaxing_A": {"symbols": ["O", "O", "O", "O", "O", "O", "O", "O", "O", "O", "O", "O", "O", "O", "O", "O", "O", "O", "O", "O", "O", "O", "O", "O", "O", "O", "O", "O", "O", "O", "O", "O", "O", "Nb", "Nb", "Nb", "Nb", "Nb", "Nb", "Nb", "Nb", "Nb", "Nb", "Nb", "K", "K", "K", "K", "K", "K", "K", "K", "K", "K", "K", "O", "O", "O", "O", "O", "O", "O", "O", "O", "O", "O", "O", "O", "O", "O", "O", "O", "O", "O", "O", "O", "O", "O", "O", "O", "O", "O", "O", "O", "O", "O", "O", "O", "O", "O", "O", "O", "O", "O", "Sb", "Sb", "Sb", "Sb", "Sb", "Sb", "Sb", "Sb", "Sb", "Sb", "Sb", "Sb", "Sb", "K", "K", "K", "K", "K", "K", "K", "K", "K", "K", "K", "K", "K"], "cell": [[5.524, 0.0, 0.0], [0.0, 5.524, 0.0], [0.0, -0.002665, 48.093702]], "positions": [[1.380148, 1.380659, 48.114394], [1.378053, 1.383935, 8.0637], [1.379948, 1.38168, 16.128731], [4.140053, 1.378065, 8.065568], [4.141951, 1.379736, 16.129666], [1.384006, 4.140303, 48.114541], [1.383947, 4.145935, 8.0637], [1.38187, 4.143649, 16.128732], [4.145947, 4.140065, 8.065568], [4.143856, 4.141764, 16.129698], [-0.0002, -0.001079, 2.021176], [0.001094, 0.00026, 10.080793], [0.000331, -0.000408, 18.146926], [2.761217, 2.760584, 2.020721], [2.760906, 2.76226, 10.080793], [2.761481, 2.761564, 18.146904], [1.379443, 1.381107, 4.040474], [1.378053, 1.383935, 12.097885], [1.382349, 1.378998, 20.145309], [4.142405, 1.379445, 4.039734], [4.140053, 1.378065, 12.096017], [4.144347, 1.382017, 20.144665], [1.381246, 4.143853, 4.040228], [1.383947, 4.145935, 12.097885], [1.379381, 4.141029, 20.145321], [4.143822, 4.142284, 4.039543], [4.145947, 4.140065, 12.096017], [4.141353, 4.143993, 20.14463], [5.523249, 0.000104, 6.053378], [5.522906, -0.00026, 14.11311], [2.762681, 2.762253, 6.042019], [2.763094, 2.76174, 14.11311], [2.76227, 2.761411, 22.169797], [-0.000122, -0.000681, 0.009807], [0.0, 0.0, 8.064634], [-6.8e-05, -0.00027, 16.130079], [2.762, 2.762, 8.064634], [2.761974, 2.761729, 16.130168], [-0.000268, -0.000603, 4.033347], [0.0, 0.0, 12.096951], [-0.000164, -0.000484, 20.158783], [2.761937, 2.76159, 4.033267], [2.762, 2.762, 12.096951], [2.761791, 2.761489, 20.158825], [2.7619, -0.00053, 2.028959], [2.762119, 2.6e-05, 10.080793], [2.761941, -0.00036, 18.144168], [5.523889, 2.761566, 2.028959], [5.523881, 2.762026, 10.080793], [5.523881, 2.761663, 18.144165], [2.761722, -0.000222, 6.049823], [2.761881, -2.6e-05, 14.11311], [-0.000113, 2.76174, 6.049824], [0.000119, 2.761974, 14.11311], [-4.1e-05, 2.76122, 22.157752], [1.327434, 1.433728, 24.150764], [1.308418, 1.452543, 32.141914], [1.295404, 1.464375, 40.119855], [4.089538, 1.326427, 24.152716], [4.070418, 1.307406, 32.148926], [4.057799, 1.293182, 40.124403], [4.139486, 1.379093, 0.021148], [1.434776, 4.195698, 24.150687], [1.453582, 4.214543, 32.141914], [1.466345, 4.226535, 40.119954], [4.196776, 4.088331, 24.152675], [4.215582, 4.069406, 32.148926], [4.228879, 4.055715, 40.124386], [4.144093, 4.138713, 0.02156], [0.002081, -0.001444, 26.15954], [0.004821, -0.00123, 34.138955], [0.002556, -0.002741, 42.115521], [2.760688, 2.760547, 26.159548], [2.757179, 2.76077, 34.138955], [2.760498, 2.759239, 42.115501], [1.467572, 1.293422, 28.155022], [1.453582, 1.306996, 36.135996], [1.430819, 1.330774, 44.119331], [4.229649, 1.466333, 28.151812], [4.215582, 1.452133, 36.128985], [4.19104, 1.428044, 44.117328], [1.294616, 4.055305, 28.155118], [1.308418, 4.068996, 36.135996], [1.333527, 4.090717, 44.118792], [4.056473, 4.228515, 28.151634], [4.070418, 4.214133, 36.128985], [4.093095, 4.188594, 44.117418], [5.523027, -0.000574, 22.169794], [5.520744, -0.000921, 30.149892], [5.519179, -0.00164, 38.126026], [5.523763, -0.003031, 46.096319], [2.765289, 2.761129, 30.149891], [2.766821, 2.76036, 38.126026], [2.762943, 2.759303, 46.107335], [0.000159, -0.000997, 24.166778], [0.0, -0.001025, 32.14542], [0.000142, -0.002023, 40.119858], [2.762086, 2.761019, 24.166787], [2.762, 2.760975, 32.14542], [2.762378, 2.760014, 40.122031], [2.761952, 2.76169, 0.017141], [0.000102, -0.001172, 28.154875], [0.0, -0.001435, 36.132491], [0.000373, -0.002654, 44.104878], [2.762259, 2.760835, 28.154876], [2.762, 2.760565, 36.132491], [2.762244, 2.759432, 44.110995], [2.762213, -0.000966, 26.150183], [2.76215, -0.00123, 34.138955], [2.762299, -0.002522, 42.123982], [5.524124, 2.760979, 26.150275], [5.52385, 2.76077, 34.138955], [5.524097, 2.759272, 42.12378], [2.761888, -0.000715, 22.157778], [2.76201, -0.00098, 30.151808], [2.76185, -0.00164, 38.126026], [2.762168, -0.002999, 46.106106], [0.000152, 2.761021, 30.151838], [0.00015, 2.76036, 38.126026], [0.00016, 2.759153, 46.106171]]}}, "run_times": ["r²SCAN relaxation of a strained layer in the DFT code, 4 runs (20 atoms): 18 to 76 s each on 16 vCPUs (AMD EPYC).", "r²SCAN bands and permittivity of a strained layer in the DFT code, 2 runs (20 atoms): 67 to 104 s each on 16 vCPUs (AMD EPYC, Intel Xeon).", "r²SCAN, HSE06, dielectric-dependent hybrid and spin–orbit levels of a strained layer in the DFT code, 2 runs (20 atoms): 104 to 241 s each on 16 vCPUs (AMD EPYC, Intel Xeon).", "r²SCAN relaxation of the superlattice (120 atoms): 319 s on 16 vCPUs (Intel Xeon)."]}